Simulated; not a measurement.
{"step": "Al(C2H5)I2* → AlI2* + C2H5*", "face": "η₂-CuAl(001)", "about": "Part of a network of reactions for the thermal atomic layer deposition of CuAl on itself. The slab was cut from the crystal at rev-vdW-DF2's lattice (a = 12.064, b = 4.085, c = 6.914 Å), and is 11.3 Å thick, with its lowest 70% of atoms held and Al and Cu outermost. That cell is monoclinic, with β = 124.9°. In rev-vdW-DF2 it had the lowest surface energy of 43 endings of 6 low-index faces that aren't polar, each in its smallest cell, at chemical potentials midway between those of the film's equilibria with its two neighbouring solids. In rev-vdW-DF2's tests of this slab with Cl, CO and an adatom, a finer k-mesh than the energies' moved an energy of adsorption by up to 0.02 eV (1.6%), a wider cell (where the site was the same) by 0.01 eV (1.1%), and more held layers by 0.05 eV (3.6%), where the percentages are of those energies' mean size. The film is taken to be this form of the crystal, though it may grow in another, or be amorphous.", "method": "Plane-wave PAW DFT in our DFT code. rev-vdW-DF2 made the structures and vibrations, from starts that learned potentials proposed, and r²SCAN+rVV10, optB88-vdW and RPBE are single points on those structures. optB88-vdW is close kin to rev-vdW-DF2, so their agreement shows little, and RPBE has no dispersion, so it binds large fragments too weakly. A star marks what is adsorbed. Each fragment is alone in its cell on a clean face, where a film that grows is crowded and rough. Energies are electronic, with no zero-point energy unless they say so. The slab is Al60Cu55, with its lowest 80 atoms held, in a cell of 1.23 nm² by 27.5 Å, with a dipole correction. Its k-mesh is 2×2 shifted for structures and 3×3 shifted for energies, which are extrapolated from a Gaussian smearing of 0.2 eV. Each energy had a search for lower electronic states. rev-vdW-DF2's also tested for a magnet, and the other methods have spin only where it found one. Wavenumbers are with the slab held still, so by the reduced mass the stretch of a bond to one of its atoms is too low, by up to about half where that atom is much the lighter. Reactants and products are each at their lowest found, and apart, from runs that aren't among those timed here. Free molecules and solids were relaxed in rev-vdW-DF2 too, in cells and meshes of their own, and each method has one cutoff for them and the slab. Atoms count as bonded within 1.22 times the sum of their covalent radii plus 0.1 Å, and hollows of different stacking aren't told apart.", "search": "The learned potential PET-MAD began 18 scans and 40 guesses with the bonds half made, and refined the lowest, which it also tried at 24 other places. Another learned potential climbed from 32 copies of the lowest tops. DFT tried 4 of the lowest paths, and a lower one may exist. Moves between sites and conformers are taken to be faster than the step. One calculator jumped between all these structures, which is the likely cause of any warning on its trajectory's energy.", "known_errors": ["Against 15 barriers of small molecules on Ru, Rh, Ir and NiAl, derived from measurements (three are those of functionals that match molecular beams, one of them RPBE), the mean absolute error was 0.41 eV (46% of the mean size) in rev-vdW-DF2, 0.50 (55%) in r²SCAN+rVV10, 0.35 (39%) in optB88-vdW and 0.16 (18%) in RPBE. On average rev-vdW-DF2 put the 7 from the gas 0.56 eV (77%) too low, the 5 splittings on the surface 0.29 eV (31%) too low and the 3 recombinations 0.28 eV (22%) too high. In rev-vdW-DF2, 29 differences between them of over 0.2 eV (0.87 on average) were 58% off, and 86% had the right sign. So rev-vdW-DF2 missed our pass mark (0.2 eV and 25%, with differences under 50% off and 85% right in sign). RPBE met it. Trends between faces are barely tested. No measured case had a halogen, a precursor or a large ligand, or was on Mo or a silicide.", "In all 26 whole reactions that were checked against tabulated enthalpies (of metal halides, carbonyls and RuO₄), all four methods put the way from the gaseous precursor to the film too far uphill, by a mean 1.6 to 1.9 eV a molecule (47% to 57% of the mean size). Their spread doesn't show this error, and how it's shared among the steps is unknown.", "A random 162 steps were searched again on PET-MAD alone, about three times as hard and from another seed. In rev-vdW-DF2 its top was over 0.1 eV lower (about 14% of a typical barrier) in 24, and that much higher in 11. Only 10 of the lower ones were converged saddles that lead to the products, and those were at most 0.5 eV lower.", "As a test of the program alone, VASP made r²SCAN+rVV10 single points on the same structures for 1099 steps of smaller fragments without spin. Its barriers differed from our DFT code's by a mean 0.004 eV (0.6% of their mean size), and by at most 0.03."], "outcome": "The top is a saddle that was converged on DFT's forces, with a negative curvature along its mode. DFT relaxations from its two sides gave the structures before and after it. Those could stop at 0.05 eV/Å, so either may be a shelf and no true minimum.", "top_above_the_reactants_eV": {"rev-vdW-DF2": 0.56, "r²SCAN+rVV10": 0.57, "optB88-vdW": 0.56, "RPBE": 0.62, "range": "0.06 eV, 10% of their mean size (0.01 eV without RPBE)"}, "top_above_the_free_molecule_eV": {"rev-vdW-DF2": -1.77, "r²SCAN+rVV10": -1.86, "optB88-vdW": -1.86, "RPBE": -0.67, "range": "1.19 eV, 77% of their mean size (0.09 eV without RPBE)", "signs": "agree"}, "reaction_energy_eV": {"rev-vdW-DF2": 0.09, "r²SCAN+rVV10": 0.16, "optB88-vdW": 0.1, "RPBE": 0.22, "range": "0.13 eV, 91% of their mean size (0.07 eV without RPBE)", "signs": "agree"}, "rates": {"about": "By transition-state theory, at kT/h over the highest in free energy of the top and the two sides, with no tunnelling, diffusion or count of equivalent paths. Where two fragments meet, a constant is per site, and is to be multiplied by both coverages. The adsorbate's atoms vibrate harmonically on a rigid slab, with imaginary modes and those under 50 cm⁻¹ raised to that, which understates the entropy of what is loosely bound.", "°C": [200, 300, 400], "forward": {"rev-vdW-DF2_zero_point_change_to_the_top_eV": -0.03, "rev-vdW-DF2_prefactor_over_the_top_at_300_°C_per_s": "1.5e+12", "log10_rate_constant_per_s": {"rev-vdW-DF2": [6.5, 7.5, 8.2], "r²SCAN+rVV10": [6.4, 7.4, 8.1], "optB88-vdW": [6.5, 7.5, 8.2], "RPBE": [5.9, 7.0, 7.8], "range": [0.6, 0.5, 0.4], "range_without_RPBE": [0.1, 0.1, 0.1]}}, "backward": {"rev-vdW-DF2_zero_point_change_to_the_top_eV": 0.0, "rev-vdW-DF2_prefactor_over_the_top_at_300_°C_per_s": "1.8e+12", "log10_rate_constant_per_s": {"rev-vdW-DF2": [7.3, 8.1, 8.8], "r²SCAN+rVV10": [7.9, 8.7, 9.2], "optB88-vdW": [7.4, 8.2, 8.8], "RPBE": [8.0, 8.8, 9.3], "range": [0.7, 0.7, 0.5], "range_without_RPBE": [0.6, 0.6, 0.4]}}, "from_the_gas": {"about": "Of an ideal gas that is trapped at every collision, and then either leaves or takes this step, on 15 sites a nm².", "collisions_per_site_and_s_at_10_Pa": [4600.0, 4200.0, 3800.0], "log10_chance_per_collision": {"rev-vdW-DF2": [0.0, 0.0, 0.0], "r²SCAN+rVV10": [0.0, 0.0, 0.0], "optB88-vdW": [0.0, 0.0, 0.0], "RPBE": [-0.1, -0.4, -1.0], "range": [0.1, 0.4, 1.0], "range_without_RPBE": [0.0, 0.0, 0.0]}}}, "in_rev-vdW-DF2": {"apart": {"Al(C2H5)I2*": "Al to 1 Cu; I to 1 Al (×2)", "AlI2*": "Al to 3 Al and 2 Cu; I to 1 Al (×2)", "C2H5*": "C to 1 Al"}, "along_the_path": {"before": {"eV_against_the_top_on_the_structures_mesh": -0.06, "parting_Al1–C2_Å": 2.23, "bonded": "Al to 1 Al and 1 Cu; C to 1 Al; I to 1 Al"}, "top": {"eV_against_the_top_on_the_structures_mesh": 0.0, "parting_Al1–C2_Å": 2.81, "bonded": "Al to 2 Al and 1 Cu; C to 1 Al; I to 1 Al"}, "after": {"eV_against_the_top_on_the_structures_mesh": -0.04, "parting_Al1–C2_Å": 3.4, "bonded": "Al to 2 Al and 1 Cu; C to 1 Al; I to 1 Al"}}, "at_the_top": {"bonds_to_the_slab_Å": {"Al1–Cu(s)": [2.29], "Al1–Al(s)": [2.96, 3.15], "C2–Al(s)": [2.05], "I10–Al(s)": [2.84]}, "own_bonds_Å": {"C2–C5": 1.53, "Al1–I9": 2.53, "Al1–I10": 2.71}, "bader_charge_e": -0.52, "bader_charges_e": {"Al1": 1.67, "C2": -0.65, "C5": 0.03, "I9": -0.7, "I10": -0.72}, "work_function_eV": {"clean": 4.09, "with_it": 4.41}, "d_band_centre_of_the_bonded_atoms_when_clean_eV": -3.45, "largest_move_of_a_slab_atom_Å": 0.37, "wavenumbers_cm-1": "42i 17 24 34 50 62 71 102 118 155 217 227 258 382 406 540 886 935 975 1170 1234 1339 1350 1414 1434 2787 2891 2930 2955 2986", "structure_Å": "Al1 0.00 0.00 2.16; C2 2.72 0.70 2.27; H3 1.96 0.48 3.06; H4 2.74 1.80 2.23; C5 4.04 0.15 2.81; H6 4.28 0.56 3.81; H7 4.88 0.41 2.14; H8 4.02 -0.94 2.89; I9 -0.14 -1.67 4.05; I10 -0.65 2.52 2.90; Cu(s) -0.19 -0.19 -0.12; Al(s) -1.19 2.11 0.14; Al(s) 2.34 0.09 0.34"}}, "notes": ["No barrier was sought between the gas and its adsorbed state."], "run_times": ["a search for a fragment's poses with the learned potential PET-MAD (125 atoms): 1,185 s on 16 vCPUs (Intel Xeon).", "a search for a step's saddles with the learned potential PET-MAD (125 atoms): 1,464 s on 16 vCPUs (AMD EPYC).", "rev-vdW-DF2 search for a saddle and its ends in our DFT code, with the learned potential PET-MAD choosing the steps, 2 runs (125 atoms): 764 to 1,011 s each on 16 vCPUs (Intel Xeon).", "rev-vdW-DF2 relaxation of a slab in our DFT code (115 atoms): 109 s on 16 vCPUs (Intel Xeon).", "rev-vdW-DF2 single point on a slab in our DFT code, with a search for lower electronic states, 3 runs (115 to 125 atoms): 61 to 953 s each on 16 vCPUs (Intel Xeon).", "r²SCAN+rVV10 single point on a slab in our DFT code, with a search for lower electronic states, 2 runs (115 to 125 atoms): 171 to 245 s each on 16 vCPUs (AMD EPYC, Intel Xeon).", "optB88-vdW single point on a slab in our DFT code, with a search for lower electronic states, 2 runs (115 to 125 atoms): 105 to 266 s each on 16 vCPUs (AMD EPYC, Intel Xeon).", "RPBE single point on a slab in our DFT code, with a search for lower electronic states, 2 runs (115 to 125 atoms): 43 to 97 s each on 16 vCPUs (AMD EPYC, Intel Xeon).", "searches for saddles and their ends with a learned potential, and not DFT (125 atoms): 24 s on one shared H100.", "rev-vdW-DF2 force constants of an adsorbate by finite differences in our DFT code, 2 runs (125 atoms): 692 to 915 s each on 16 vCPUs (AMD EPYC)."]}